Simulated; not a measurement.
{"formula": "Ba2LaRhO6", "space_group": "Fm-3m", "property": "plasma frequency and Fermi velocity", "method": {"name": "r²SCAN", "program": "The DFT code and BoltzTraP2 26.3.1", "known_error": "In our tests on 28 metals, its plasma frequencies missed the measured ones by 13% in the median and were mostly too high, most of all in the magnets Fe and FeSn, at 1.7 and 2.6 times the measured."}, "notes": ["BoltzTraP2 interpolated the bands from 2024 irreducible k-points. The sums over the Fermi surface are at 300 K, without spin–orbit coupling. The plasma frequency is Drude's, unscreened. All electrons are taken to have one mean free path λ, which isn't calculated. Correlations that make electrons heavier are left out.", "These are the figures of the magnetic order that is given, and can change much with that order.", "The remaining notes are on the crystal's structure and ground state.", "Without a U, r²SCAN can turn an insulating oxide or halide with moments into a metal.", "r²SCAN can give a metal moments that are too large, or that the real one lacks, and can choose the wrong order."], "caution": "The crystal's structure or ground state is in some doubt; see the notes after the results.", "values": {"plasma_frequency_eV": 1.55, "rms_fermi_velocity_1e5_m_per_s": 1.92, "resistivity_times_mean_free_path_1e-16_ohm_m2": 42.5, "spin_polarisation_of_current_percent": -100}, "structure": {"cell": {"a": 8.556}, "sites": [["Ba", "8c", 0.25, 0.25, 0.25], ["La", "4a", 0, 0, 0], ["Rh", "4b", 0.5, 0.5, 0.5], ["O", "24e", 0.272, 0, 0]], "relaxed_in": "r²SCAN", "starting_structure": "a calculated one from the Alexandria database"}, "ground_state": {"method": "r²SCAN", "program": "dft", "energy_above_hull_meV_per_atom": 0, "magnetic_order": "ferromagnetic"}, "notes_on_the_results": {"notes": ["The mean plasma frequency is 0.00 eV for the majority spin and 1.55 eV for the minority spin, which add in squares. In these sums the two spins have 0.00 and 0.39 states per eV and atom. With one relaxation time, the current's spin polarisation is 100%, in favour of the minority spin.", "The remaining notes are on the crystal's structure and ground state.", "The Rh ions lie on a symmetry axis and, by a rough count from the net moment, may have their d level partly filled. Uniform strains that split it led to no clearly lower state, but no run started from a Jahn–Teller distortion that alternates from ion to ion. So r²SCAN could have missed a gap that needs such a distortion, or an order of the orbitals or charges.", "The ground state leaves out spin–orbit coupling, which is strong on Rh, and can change or remove the moments, and with them the order and any gap."]}, "run_times": {"this_property": ["r²SCAN single point with band energies (10 atoms, 8×8×8 k-mesh, bands at 29 k-points, spin-polarised): 13 s on 4 vCPUs (AMD EPYC).", "r²SCAN single point with band energies, 11 runs (10 atoms, 8×8×8 k-mesh, spin-polarised): from 9 s (bands at 56 k-points) to 31 s (bands at 1,012 k-points) on 16 vCPUs (AMD EPYC), summing to 3.9 min.", "BoltzTraP2, band interpolation and Boltzmann transport, 6 runs (10 atoms, 3 bands): from 3 s (29 irreducible k-points) to 59 s (2,024 irreducible k-points) on 4 vCPUs (AMD EPYC), summing to 85 s.", "Together these used 69 vCPU-minutes."]}}